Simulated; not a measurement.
{"formula": "Ba2Nb2O7", "space_group": "Cmc2_1", "property": "point defect", "of": {"defect": "Ba vacancy", "site": ["Ba", "4a", 0, 0.0514, 0]}, "method": {"name": "r²SCAN supercell at one k-point, searched from several starting structures in PBEsol, corrected for its size, and set against HSE06's band edges", "program": "VASP 6.6.1, with our DFT code for the band edges and the permittivity, and pydefect 0.10.1 for the correction"}, "notes": ["The remaining notes are on the crystal's structure and ground state.", "In a wide-gap oxide of Ti, V, Nb, Ta, Mo or W, the gap in r²SCAN is typically 0 to 15% below the measured edge of absorption, by our tests."], "caution": "Some of these results are doubtful; see the notes after them.", "values": {"host_band_gap_eV": 4.26, "stable_charges": [2, 1, 0, -2], "transition_levels": [{"charges": "+2/+1", "above_valence_band_eV": 0.65, "below_conduction_band_eV": 3.61}, {"charges": "+1/0", "above_valence_band_eV": 1.08, "below_conduction_band_eV": 3.18}, {"charges": "0/-2", "above_valence_band_eV": 1.22, "below_conduction_band_eV": 3.04}], "formation_energy_with_fermi_level_at_valence_band_top_eV": {"+2": 1.42, "+1": 2.07, "0": 3.15, "-2": 5.59}, "formation_energy_with_fermi_level_in_mid_gap_eV": 1.33, "growth_for_these_energies": {"favours_the_defect": "most", "chemical_potentials_from_elements_at_0_K_eV": {"Ba": -5.86}, "in_equilibrium_with": ["the phases into which the crystal would decompose, in its place", "O₂ gas at 1000 K and 1 bar", "solid BaNb₂O₆ from the Materials Project", "solid Ba₅Nb₄O₁₅ from the Materials Project"]}, "opposite_growth": {"chemical_potentials_from_elements_at_0_K_eV": {"Ba": -3.16}, "in_equilibrium_with": ["the phases into which the crystal would decompose, in its place", "solid BaNb₂O₆ from the Materials Project", "solid Ba₉Nb₁₀O₃₀ from the Materials Project"], "adds_to_formation_energy_eV": 2.7}, "unpaired_electrons": {"+2": 0, "+1": 1, "0": 0, "-2": 0}, "capture_of_a_carrier": {"charge_before": 1, "captures": "electron", "zero_phonon_line_eV": 3.18, "relaxation_energy_eV": 1.18, "mean_phonon_energy_meV": 88, "huang_rhys_factor": 13.4, "classical_barrier_to_nonradiative_capture_eV": 0.85, "emission_peak_if_radiative_eV": 2.0, "emission_width_at_300_K_eV": 0.78}}, "structure": {"cell": {"a": 4.018, "b": 27.277, "c": 6.019}, "sites": [["Ba", "4a", 0, 0.0514, 0], ["Ba", "4a", 0, 0.2008, 0.4276], ["Nb", "4a", 0, 0.3364, 0.451], ["Nb", "4a", 0, 0.4389, 0.9934], ["O", "4a", 0, 0.0531, 0.5242], ["O", "4a", 0, 0.1527, 0.9833], ["O", "4a", 0, 0.2873, 0.6632], ["O", "4a", 0, 0.2968, 0.2116], ["O", "4a", 0, 0.3906, 0.7828], ["O", "4a", 0, 0.403, 0.2788], ["O", "4a", 0, 0.4941, 0.7899]], "relaxed_in": "r²SCAN", "starting_structure": "a guess, made by putting other elements into another crystal's structure, and relaxing or resizing it with learned potentials"}, "ground_state": {"method": "r²SCAN", "program": "our DFT code", "energy_above_hull_meV_per_atom": 10, "magnetic_order": "none"}, "notes_on_the_results": {"notes": ["Charges from +2 to −2 were calculated, in a supercell of 88 atoms whose images lie 10.0 Å apart. There, at one mean-value k-point, away from Γ, VASP relaxed 52 defect structures with PBEsol, and then, with r²SCAN, the best at each charge that the defect held. A relaxation stops, often at its first step in the second functional, once it is predicted to gain under 4 meV more in the first or 8 meV in the second, and that gain is counted. One that runs out of steps may have up to 50 meV left. The size correction (after Kumagai and Oba) uses a static permittivity of 25 to 195 by axis. Of two sites it is on the one that is lowest at a charge of −2, by 0.73 eV in PBEsol. Its other charges were started only there, and on another site its levels may differ.", "Aligned by the mean electrostatic potential, HSE06's valence-band top lies 0.73 eV below r²SCAN's, and its conduction-band bottom 0.30 eV above r²SCAN's, whose gap is 3.23 eV with the supercell's settings. Unless it is said below, a deep level stays put while those edges move, so its depth changes by that edge's shift.", "The level (0/−2) takes more than one electron at once (negative U), and there the charge −1 lies 0.32 eV higher with its hole self-trapped (and its self-interaction taken out).", "At a charge of −2, its 12 nearest O (at first 2.71 to 3.16 Å away) move about 0.05 Å outwards. At a charge of 0, one O atom nearby moves 1.7 Å towards the site, and then has 2 Nb at 1.91 to 2.44 Å and 2 Ba at 2.79 Å, while one other O atom moves 1.2 Å, and two O have formed a bond of 1.49 Å. At a charge of +1, with one unpaired electron and 82% of the atoms' spin on two O, one O atom nearby moves 1.8 Å towards the site, and then has 1 Nb at 1.92 Å, while one other O atom moves 1.4 Å, and two O have formed a bond of 1.34 Å. At a charge of +2, one O atom nearby moves 2.2 Å towards the site, and then has 2 O at 1.48 Å, while one other O atom moves 2.1 Å towards the site.", "These energies put the crystal 10 meV per atom above its competing phases of other formulas, which is within the functional's error, so it is taken as level with them, which narrows the chemical potentials' range or fixes them.", "At a charge of +1 the defect can capture an electron from the conduction-band bottom, which frees 3.18 eV. The atoms then move, by 2.9 amu^½ Å in mass-weighted distance, and give 1.18 eV to phonons, so the emission peaks at 2.00 eV. Of that relaxation, 0.33 eV is the correction for the cell's size, mostly for the ions' polarisation beyond it. The motion and its forces are only those within the cell. By the forces that set off that motion, the phonons' mean energy is 88 meV, and so the Huang–Rhys factor is 13. That makes the band 0.76 eV wide at half its height in the cold, and 0.78 eV at 300 K. The two states' parabolas cross 0.85 eV up, which is the classical barrier to capture without light. Any error in HSE06's gap passes into these energies. Stiff modes rule the phonons' mean energy, so the Huang–Rhys factor is a lower bound. The electron is taken from its band's edge, though by this method it first traps itself in this crystal, by 0.32 eV, which would lower the zero-phonon line by as much. In our tests in GaN, this method's emission peaks were 0.15 to 0.9 eV too low.", "At a charge of +2 and 0 at least one starting structure didn't settle, or rearranged the whole cell, and is left out. At a charge of 0 or above, the vacancy's holes can bond the anions around it in many ways. So further starting structures brought those anions together, or moved one towards the empty site. The most promising new structures, if any, were also relaxed in r²SCAN, and count where it finds them clearly lower. A still lower one isn't ruled out.", "With the Fermi level at the valence-band top, the formation energy is 4.70 eV at a charge of −1. By these runs that charge is never stable.", "O₂ is taken as no richer than at 1000 K and 1 bar, and all else is at 0 K. With the Fermi level less than 1.46 eV below the conduction-band bottom its energy is below zero, so it would form until it had pushed the Fermi level back.", "The level (+2/+1) lies inside r²SCAN's own valence band, and would leave the gap if it moved with that edge to HSE06's. By this method, the last hole at a charge of +2 is bound hardly more deeply, if at all, than one that traps itself in the perfect crystal, which gains 0.69 eV with its self-interaction avoided. So it may belong or pass to the host, and that charge may not be stable. Only the nearest neighbours are listed, so longer bonds may be left out. In such a compound of Nb, HSE06's gap may be too wide as well as too narrow, and the levels' depths err with it. The edges' error also passes into the formation energies of charged states, and of those with a shallow or localised carrier."], "on_the_method": {"known_error": "This sort of defect wasn't checked systematically, but donors' levels deeper than 0.1 eV were 0.4 eV from measured ones on average, and anion vacancies' 0.6 eV; formation energies were 0.5 eV off for Schottky and Frenkel pairs, nearly all in halides, and a like calculation of neutral oxygen vacancies was 0.8 eV off."}}, "run_times": {"this_property": ["Our DFT code, r²SCAN single point (22 atoms, 40 k-points): 19 s on 4 vCPUs (AMD EPYC).", "Our DFT code, HSE06 single point (22 atoms, 36 k-points): 82 s on 16 vCPUs (AMD EPYC).", "Our DFT code, r²SCAN single point with band energies (22 atoms, 100 k-points, bands at 4 k-points): 35 s on 4 vCPUs (AMD EPYC).", "Our DFT code, r²SCAN DFPT Γ-point phonons, permittivity and Born charges with their ground state (22 atoms, 40 k-points, further k-points of its own for the field's response): 1.8 min on 16 vCPUs (AMD EPYC).", "Our DFT code, r²SCAN DFPT Γ-point phonons with their ground state (22 atoms, 120 k-points): 3.3 min on 16 vCPUs (AMD EPYC).", "pydefect, finite-size charge corrections, 44 runs: 2 to 9 s each on 4 vCPUs, summing to 2.3 min.", "Its runs, timed or not, include those on the perfect crystal, and any on an element, but not those behind its hull of competing phases."]}}